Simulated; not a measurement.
{"formula": "SrCu2O2", "space_group": "I4_1/amd", "property": "phonon spectrum", "method": {"name": "harmonic phonons by finite displacements in r²SCAN", "program": "The DFT code for the forces and phonopy 4.13 for the interpolation, with our own scripts for the force constants and sums", "known_error": "In our tests of r²SCAN on insulators without moments, the highest optical frequency at Γ, without any longitudinal shift, was typically 1.3% from the measured one (91 crystals) and the entropy at 298 K 1.2% (62), with nine in ten within about 6 and 4%, but one soft polar mode was 30% too low."}, "notes": ["The force constants are from frozen waves at 4 distinct wavevectors, on a superlattice that is at least 10 Å across.", "The LO–TO splitting is from Born charges and ε∞ found by perturbation theory with r²SCAN.", "The optical frequencies at Γ are without the shift of the longitudinal modes.", "The sums over the modes are given whether or not the crystal survives to each temperature, and leave out anharmonicity and thermal expansion.", "An instability between the calculated wavevectors could be missed, as could a weak one to a uniform strain.", "The Debye temperature is that of a Debye spectrum with the same mean frequency, and can lie far from the usual one, which rests on the sound waves.", "The dispersion's lines are in the reciprocal axes of the conventional cell, and run from Γ up to the wave that doubles the primitive cell. A point with * is interpolated, which is least sure for the lowest branches, and can make a real mode imaginary. At ζ = 0 the longitudinal modes have their shift for that direction.", "Wavevectors q are in the reciprocal axes of the conventional cell.", "The remaining notes are on the crystal's structure and ground state.", "r²SCAN binds monovalent Cu in oxides too weakly against divalent Cu and the metal, by about 0.1 eV for each Cu atom in our test against measurement. So it makes Cu₂O unstable against CuO and Cu, though the real one is stable.", "r²SCAN puts Cu's and Ag's filled d levels too high, so such a compound's gap is typically 0.8 to 1.5 eV too narrow, and can close."], "values": {"has_imaginary_modes": false, "highest_frequency_cm-1": 653, "optical_frequencies_at_gamma_cm-1": [57, 57, 80, 113, 113, 122, 122, 126, 126, 127, 138, 141, 141, 145, 180, 204, 222, 248, 248, 514, 514, 534, 534, 590, 590, 594, 609], "highest_longitudinal_frequency_at_gamma_cm-1": 653, "frequencies_at_zone_boundary_cm-1": {"q = (0, 0, 1)": [49, 49, 72, 72, 77, 77, 85, 85, 108, 108, 122, 122, 139, 139, 141, 141, 165, 165, 206, 206, 259, 259, 510, 510, 533, 533, 592, 592, 626, 626], "q = (1/2, 0, 1/2)": [51, 58, 61, 69, 90, 92, 97, 101, 109, 114, 119, 125, 134, 146, 150, 166, 167, 198, 205, 213, 219, 285, 513, 529, 535, 554, 589, 591, 594, 616], "q = (1/2, 1/2, 0)": [76, 76, 80, 80, 95, 95, 106, 106, 111, 111, 115, 115, 127, 127, 151, 151, 196, 196, 225, 225, 251, 251, 521, 521, 554, 554, 585, 585, 598, 598]}, "dispersion_cm-1": {"(ζ, 0, 0)": {"ζ = 0": [0, 0, 0, 57, 61, 80, 113, 118, 122, 122, 126, 127, 138, 141, 141, 145, 161, 180, 204, 222, 248, 279, 514, 514, 534, 534, 590, 594, 609, 622], "ζ = 1/2*": [49, 58, 62, 71, 81, 92, 96, 104, 115, 122, 122, 124, 124, 134, 150, 163, 190, 194, 205, 213, 215, 286, 513, 525, 535, 558, 585, 591, 599, 612], "ζ = 1": [49, 49, 72, 72, 77, 77, 85, 85, 108, 108, 122, 122, 139, 139, 141, 141, 165, 165, 206, 206, 259, 259, 510, 510, 533, 533, 592, 592, 626, 626]}, "(ζ, ζ, 0)": {"ζ = 0": [0, 0, 0, 57, 61, 80, 113, 118, 122, 122, 126, 127, 138, 141, 141, 145, 161, 180, 204, 222, 248, 279, 514, 514, 534, 534, 590, 594, 609, 622], "ζ = 1/4*": [45, 53, 72, 73, 74, 86, 107, 111, 115, 117, 118, 119, 131, 137, 146, 182, 184, 186, 200, 212, 244, 275, 515, 528, 529, 545, 588, 591, 605, 613], "ζ = 1/2": [76, 76, 80, 80, 95, 95, 106, 106, 111, 111, 115, 115, 127, 127, 151, 151, 196, 196, 225, 225, 251, 251, 521, 521, 554, 554, 585, 585, 598, 598]}, "(0, 0, ζ)": {"ζ = 0": [0, 0, 0, 57, 57, 80, 113, 113, 122, 122, 126, 126, 129, 138, 141, 141, 145, 180, 204, 248, 248, 255, 514, 514, 534, 534, 590, 590, 609, 653], "ζ = 1/2*": [34, 34, 59, 59, 67, 85, 104, 104, 114, 114, 129, 129, 136, 136, 136, 139, 144, 158, 218, 232, 254, 254, 512, 512, 525, 548, 591, 591, 601, 651], "ζ = 1": [49, 49, 72, 72, 77, 77, 85, 85, 108, 108, 122, 122, 139, 139, 141, 141, 165, 165, 206, 206, 259, 259, 510, 510, 533, 533, 592, 592, 626, 626]}}, "density_of_states": {"bin_width_cm-1": 40, "percent_of_modes": [1, 14, 20, 17, 9, 8, 4, 1, 0, 0, 0, 0, 4, 10, 9, 4, 0]}, "mean_frequency_cm-1": 250, "mean_frequency_by_element_cm-1": {"Sr": 126, "Cu": 161, "O": 399}, "debye_temperature_of_the_mean_frequency_K": 479, "widest_gap_cm-1": 223, "branch_groups": [{"branches": 22, "range_cm-1": [0, 287], "kinetic_energy_percent": {"Cu": 49, "Sr": 27, "O": 23}}, {"branches": 4, "range_cm-1": [510, 559], "kinetic_energy_percent": {"O": 98}}, {"branches": 4, "range_cm-1": [584, 653], "kinetic_energy_percent": {"O": 73, "Cu": 27}}], "zero_point_energy_meV_per_atom": 46.4, "vibrational_free_energy_meV_per_atom": {"50 K": 46, "100 K": 42, "200 K": 25, "298 K": -2, "600 K": -124, "1000 K": -342}, "vibrational_entropy_J_per_K_mol_atoms": {"50 K": 3.7, "100 K": 10.9, "200 K": 22.1, "298 K": 30.1, "600 K": 46.0, "1000 K": 58.4}, "isochoric_heat_capacity_J_per_K_mol_atoms": {"50 K": 7.2, "100 K": 13.5, "200 K": 18.7, "298 K": 21.3, "600 K": 23.8, "1000 K": 24.5}, "isochoric_specific_heat_at_298_K_J_per_g_K": 0.431, "mean_on_site_force_constant_N_per_m": {"Sr": 96, "Cu": 178, "O": 185}, "rms_displacement_along_one_axis_at_298_K_Å": {"Sr": 0.097, "Cu": 0.116, "O": 0.113}, "rms_displacement_along_one_axis_at_0_K_Å": {"Sr": 0.043, "Cu": 0.05, "O": 0.063}, "rms_displacement_by_axis_at_298_K_Å": {"Sr": {"c": 0.082, "perpendicular to c": 0.103}, "Cu": {"c": 0.129, "perpendicular to c": 0.11}, "O": {"c": 0.091, "perpendicular to c": 0.123}}}, "structure": {"origin_choice": 2, "cell": {"a": 5.459, "c": 9.795}, "sites": [["Sr", "4a", 0, 0.75, 0.125], ["Cu", "8d", 0, 0, 0.5], ["O", "8e", 0, 0.25, 0.1251]], "relaxed_in": "r²SCAN", "starting_structure": "a calculated one from the Materials Project"}, "ground_state": {"method": "r²SCAN", "program": "dft", "energy_above_hull_meV_per_atom": 29, "magnetic_order": "none"}, "notes_on_the_results": {"notes": ["The zone's boundary is listed only where a wave doubles the cell. The softest mode there has 83% of its kinetic energy on Cu, and moves the atoms mostly perpendicular to c. Cu moves furthest."]}, "run_times": {"this_property": ["r²SCAN single point, 9 runs (10 atoms, 6×6×6 k-mesh): 10 to 35 s each on 4 vCPUs, summing to 4.0 min.", "r²SCAN single point, 18 runs (20 atoms, 108 k-points): 16 to 24 s each on 16 vCPUs (AMD EPYC), summing to 6.0 min.", "r²SCAN DFPT permittivity and Born charges with their ground state (10 atoms, 5×5×5 k-mesh, further k-points of its own for the field's response): 13 s on 16 vCPUs (AMD EPYC).", "phonopy, phonon spectrum and thermal properties from given force constants (10 atoms): 2 s on 4 vCPUs (AMD EPYC).", "phonopy, phonon density of states from given force constants (10 atoms): 2 s on 4 vCPUs (AMD EPYC).", "phonopy, phonon dispersion from given force constants (10 atoms): 2 s on 4 vCPUs (AMD EPYC).", "Together these used 1.9 vCPU-hours."]}}